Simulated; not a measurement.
{"formula": "Ni2PtNpO8", "space_group": "Cmmm", "property": "relaxed structure and formation energy", "method": {"name": "r²SCAN+U (U = 2.4 eV on Ni and 1 eV on Np)", "program": "dft", "known_error": "On 18 oxides and halides of Np and Pu in our tests, each left out of the fit of its elements' energies, it missed measured formation enthalpies by 0.04 eV per atom on average, but, partly against estimated enthalpies, it put some halides 0.05 to 0.27 too low."}, "notes": ["A learned potential took the relaxation's first steps, and DFT finished it. No distortion of lower symmetry was looked for, except any that an order of spins or orbitals brings, so the crystal may be unstable against one.", "The values with spin–orbit coupling rest on a further run, with no atom moved and the spins started along c. All the others leave it out.", "The hull is built from a list of measured and predicted phases of these elements, in the same method. Most of those were relaxed by a learned potential and then loosely by DFT, which in a few left the potential's cell as it was.", "The energies of the metals with a U, and of O₂, F₂ and Cl₂, each have a shift that is fitted to measured formation enthalpies.", "The states at the Fermi level are averaged over about 0.1 eV.", "A label such as O1 counts that element's sites, in the structure's order.", "The formation energy is relative to Ni's fitted energy, fcc Pt, Np's fitted energy and O₂'s fitted energy.", "Our list of phases has no other structure of this formula, so none was compared.", "The moments on neptunium are the spins alone, without the orbital moment, which opposes the spin and is usually as large or larger. The real moments on neptunium, and their order, may be quite different, or they may vanish.", "Neptunium has no stable isotope, so this crystal is radioactive.", "The formation energy isn't corrected for spin–orbit coupling.", "r²SCAN+U can choose the wrong magnetic order, or give one to a crystal that really has none."], "caution": "Some of these results are doubtful; see the notes after them.", "structure": {"cell": {"a": 6.403, "b": 6.705, "c": 6.25}, "sites": [["Ni", "4k", 0, 0, 0.2405], ["Pt", "2b", 0.5, 0, 0], ["Np", "2c", 0.5, 0, 0.5], ["O", "4g", 0.2003, 0, 0], ["O", "4h", 0.1914, 0, 0.5], ["O", "8n", 0, 0.3017, 0.2394]], "relaxed_in": "r²SCAN+U (U = 2.4 eV on Ni and 1 eV on Np)", "before_relaxation": {"source": "a calculated one from the Alexandria database", "space_group": "Cmmm", "cell": {"a": 6.519, "b": 6.853, "c": 6.276}, "sites": [["Ni", "4k", 0, 0, 0.2401], ["Pt", "2b", 0.5, 0, 0], ["Np", "2c", 0.5, 0, 0.5], ["O", "4g", 0.2011, 0, 0], ["O", "4h", 0.1997, 0, 0.5], ["O", "8n", 0, 0.3039, 0.2447]]}}, "values": {"formation_energy_eV_per_atom": -1.515, "energy_above_hull_meV_per_atom": 39, "band_gap_eV": 0.0, "states_at_fermi_level_per_eV_per_atom": 0.13, "unenhanced_sommerfeld_coefficient_mJ_per_K2_per_mol_of_atoms": 0.31, "density_g_per_cm3": 8.38, "volume_Å3_per_atom": 11.18, "magnetic_order": "ferromagnetic", "kind_of_order_is_decided_in_this_method": true, "net_moment_μB_per_formula_unit": 5.0, "band_gap_with_spin_orbit_eV": 0.0, "states_at_fermi_level_with_spin_orbit_per_eV_per_atom": 0.15, "dimensions_of_bonding": 3, "is_polar": false, "nearest_neighbours_Å": {"Pt–O": 1.92, "Ni–O": 1.98, "Np–O": 1.98}, "neighbours": {"Ni": "6 O (2 at 1.98, 2 at 2.02 and 2 at 2.03 Å) [NiO₆ octahedron, angles 74 to 102°]", "Pt": "6 O (2 at 1.92 and 4 at 2.00 Å) [PtO₆ octahedron, angles 83 to 97°]", "Np": "6 O (2 at 1.98 and 4 at 2.10 Å) [NpO₆ octahedron, angles 78 to 102°]", "O1": "1 Pt at 1.92 Å and 2 Ni at 1.98 Å", "O2": "1 Np at 1.98 Å and 2 Ni at 2.03 Å", "O3": "1 Pt at 2.00 Å, 1 Ni at 2.02 Å and 1 Np at 2.10 Å"}, "shortest_distances_of_other_pairs_Å": {"Ni–Ni": 3.01, "Pt–Np": 3.13, "Ni–Pt": 3.54, "Ni–Np": 3.59}, "lowest_mixture_of_other_formulas": [{"formula": "NiNpO4", "space_group": "P2_1/c", "share_of_atoms": 0.5, "formation_energy_eV_per_atom": -2.33, "structure_is_from": "Alexandria"}, {"formula": "PtO2", "space_group": "Pnnm", "share_of_atoms": 0.25, "formation_energy_eV_per_atom": -0.724, "structure_is_from": "the Materials Project"}, {"formula": "Ni7O8", "space_group": "Fm-3m", "share_of_atoms": 0.179, "formation_energy_eV_per_atom": -1.166, "structure_is_from": "our own calculations"}, {"formula": "O2", "share_of_atoms": 0.071}], "energy_above_that_mixture_meV_per_atom": 39}, "notes_on_the_results": {"notes": ["Through its 6 O, Ni shares edges with 2 Ni, and corners with 4 Pt and 4 Np. Through its 6 O, Pt shares edges with 2 Np, and corners with 8 Ni. Through its 6 O, Np shares edges with 2 Pt, and corners with 8 Ni.", "Occupations of the d and f shells' natural orbitals, out of 1 for each spin, with U = 2.4 eV on Ni and 1 eV on Np: Ni, majority 1.00, 0.99 × 2, 0.97, 0.92 and minority 0.99, 0.98, 0.97, 0.19, 0.17; Np, majority 1.00, 0.46, 0.36 × 2, 0.15 × 2, 0.12 and minority 0.33, 0.23, 0.22, 0.13 × 2, 0.08, 0.01. These 5f orbitals are found without spin–orbit coupling, which would mix them, so the real states are combinations of them.", "The electrons with a U may settle in several states, and this is the lowest that a search found in this cell.", "The crystal comes out as a metal with its U, which suits insulators: a U favours moments, and an order of charges or orbitals that would open a gap can be missed."]}, "run_times": {"relaxation_and_ground_state": ["The learned potential PET-OMat, first guess at the structure, which DFT may not use (12 atoms): 14 s on 4 vCPUs (AMD EPYC).", "r²SCAN+U single point, 19 runs (12 atoms): from 16 s (36 k-points, spin-polarised, light settings) to 1.7 min (192 k-points, spin-polarised, light settings) on 4 vCPUs (Intel Xeon), summing to 14 min.", "r²SCAN+U single point, 20 runs (spin-polarised): from 22 s (24 atoms, 96 k-points, light settings) to 3.4 min (48 atoms, 160 k-points) on 16 vCPUs, summing to 18 min.", "r²SCAN+U search for the lowest filling of the orbitals, 2 runs (12 atoms, spin-polarised, light settings): 19 s (32 k-points) and 26 s (3×3×3 k-mesh) on 4 vCPUs (Intel Xeon).", "r²SCAN+U relaxation, 5 runs: from 83 s (12 atoms, 300 k-points, 10 steps) to 15 min (48 atoms, 160 k-points, spin-polarised, 5 steps) on 16 vCPUs, summing to 25 min.", "r²SCAN+U single point with band energies, 2 runs (12 atoms, 640 k-points, spin-polarised): 61 s (bands at 31 k-points) and 97 s (bands at 272 k-points) on 16 vCPUs (Intel Xeon).", "r²SCAN+U single point with density of states (12 atoms, 245 k-points, 1,960-point k-mesh for the density of states, spin-polarised): 34 s on 16 vCPUs (Intel Xeon).", "r²SCAN+U+SOC single point with density of states (12 atoms, 245 k-points, 1,960-point k-mesh for the density of states): 3.0 min on 16 vCPUs (Intel Xeon).", "Together these used 14 vCPU-hours."]}}